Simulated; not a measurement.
{"material": "amorphous Si₂₁As₁₃Se₆₆", "family": "infrared chalcogenide glasses", "design": {"base": "Se", "second": "Si", "second_percent": 21, "third": "As", "third_percent": 13, "fourth": null, "fourth_percent": 0}, "nominal_atomic_percent": {"As": 13.0, "Se": 66.0, "Si": 21.0}, "method": "A learned potential (a NEP) cooled 6 melts of about 100 atoms (starting temperature 1200 K) at 0.7 K/ps, under 0.3 GPa, and another, PET-MAD, annealed them. r²SCAN+rVV10 then relaxed each glass's atoms and volume at 0 K. The melts were cooled under a load, which was chosen to bring six trial glasses near their measured densities. So fast a quench leaves more disorder than a real glass has, and the composition may really crystallise or unmix. VASP then calculated the cells in r²SCAN+rVV10 at one k-point, without spin. A cell counts as relaxed if no force is over 0.15 eV/Å. A learned potential proposes how the ions follow a strain or a field, and directions in which it slides are pinned. That can leave one cell's modulus a fifth too high. The moduli are Voigt's averages, an upper bound. Neighbours are counted within 0.4 Å of the sum of their covalent radii but not across four-membered rings, and their means are over the atoms. The mean bond length averages each kind of bond's median. The formation energy is from the elements' crystals and molecules, whose runs had their own cutoff and k-meshes, with no correction. The electrons' responses are plain r²SCAN's. The spectrum is of independent electrons on a finer mesh, with the empty bands raised by HSE06's shift. Tauc's line is fitted where α is 100,000 to 400,000 per cm. The index is at 1550 nm, from that spectrum alone. The index leaves out the defects' absorption, below the Tauc gap or under 0.25 eV in r²SCAN. A nearly gapless cell's index can be a fifth from the others'.", "check_against_measurements": {"summary": "Against measurements on chalcogenide films and glasses, this method's mean error, and its root-mean-square error in a change, were: density 3% low and 4% (32 cases, and 1 with no value); Young's modulus 14% low and 20% (32 cases); index 7% high and 11% (18 cases); dielectric constant κ 4% high and 24% (8 cases, and 2 with no value); Tauc gap 22% low and 29% (27 cases). Over amorphous materials of all sorts, they were 1% high and 2% for 50 bond lengths, and 1% high and 13% for 53 coordination numbers. Between like materials the Tauc gap did no better than predicting no change. There were too few cases to judge dielectric constant κ. No formation energy or thermal conductivity was compared.", "properties": {"density": {"bar": "met", "least_change_taken_as_resolved": "10%"}, "Young's modulus": {"bar": "missed, with an error in a change of 20%, against a bar of 13% and 44% for predicting no change", "least_change_taken_as_resolved": "22%"}, "refractive index": {"bar": "missed, with an error in a change of 11%, against a bar of 3.5% and 22% for predicting no change", "least_change_taken_as_resolved": "13%"}, "mean bond length": {"bar": "missed, with an error in a change of 2.7% among films, against a bar of 2% and 22% for predicting no change", "least_change_taken_as_resolved": "4%"}, "mean coordination number": {"bar": "missed, with an error in a change of 13% (15% among films), against a bar of 10% and 69% for predicting no change", "least_change_taken_as_resolved": "17%"}}, "failed": {"Tauc gap, between like materials": "an error in a change of 29%, against a bar of 9% and 24% for predicting no change"}}, "remarks": ["Tauc's line is fitted to the cells' mean r²SCAN spectrum of independent electrons, raised by that much, where α is 100,000 to 400,000 cm⁻¹."], "density_g_per_cm3": {"mean": 3.666, "standard_error": 0.008, "cells": 6}, "youngs_modulus_gpa": {"mean": 12.561, "standard_error": 0.936, "cells": 3}, "refractive_index": {"mean": 2.293, "standard_error": 0.012, "cells": 4}, "static_dielectric_constant": {"mean": 6.919, "standard_error": 0.207, "cells": 4}, "tauc_gap_ev": {"mean": 2.155, "standard_error": 0.059, "cells": 4}, "mean_coordination": {"mean": 2.547, "standard_error": 0.004, "cells": 6}, "mean_bond_length_angstrom": {"mean": 2.334, "standard_error": 0.001, "cells": 6}, "formation_energy_ev_per_atom": {"mean": -0.276, "standard_error": 0.003, "cells": 6}, "reuss_lower_bound_on_youngs_modulus_gpa": 9.279, "neighbours": {"As": {"As": {"number": 0.154, "median_distance_angstrom": 2.5}, "Se": {"number": 2.821, "median_distance_angstrom": 2.432}}, "Se": {"As": {"number": 0.556, "median_distance_angstrom": 2.432}, "Se": {"number": 0.172, "median_distance_angstrom": 2.366}, "Si": {"number": 1.27, "median_distance_angstrom": 2.286}}, "Si": {"Se": {"number": 3.992, "median_distance_angstrom": 2.286}}}, "spectrum": {"note": "Near and below the gap it includes the defect states that so fast a quench leaves.", "photon_energy_ev": [1.2, 1.7, 2.2, 2.7, 3.2, 3.7, 4.2, 4.7, 5.2], "epsilon_2": [0.059, 0.043, 0.165, 0.907, 2.534, 4.276, 5.281, 5.714, 5.968]}, "notes_on_the_results": {"remarks": ["Cell 2 gave no elastic constants. They came out unstable, which this method's noise can cause.", "Cell 5 gave no elastic constants. They came out unstable, which this method's noise can cause.", "Cell 6 gave no elastic constants. They came out unstable, which this method's noise can cause.", "HSE06's highest filled and lowest empty levels at Γ, which may be a defect's, lie 2.38, 2.48, 2.15, 1.05 eV apart in the cells. It puts the six levels on each side of the gap 0.61 eV further apart, on average, than r²SCAN does.", "The cells' own indices are 2.265, 2.281, 2.317, 2.309, and those cells' mean density is 3.667 g/cm³."]}, "run_times": ["melt and quench on a learned NEP in LAMMPS, and an anneal on PET-MAD-S 1.6, 6 runs (98 to 102 atoms): 1,223 to 1,292 s each on 4 vCPUs (AMD EPYC).", "r²SCAN+rVV10 relaxation in VASP, 6 runs (98 to 102 atoms): 583 to 921 s each on 16 vCPUs (AMD EPYC, Intel Xeon).", "r²SCAN response to a field in VASP, 4 runs (98 to 102 atoms): 1,661 to 3,003 s each on 16 vCPUs (AMD EPYC, Intel Xeon).", "r²SCAN+rVV10 force constants in VASP, 4 runs (98 to 102 atoms): 415 to 853 s each on 16 vCPUs (AMD EPYC, Intel Xeon).", "r²SCAN+rVV10 elastic constants in VASP, 3 runs (98 to 102 atoms): 841 to 1,149 s each on 16 vCPUs (AMD EPYC).", "HSE06 levels in VASP, 4 runs (98 to 102 atoms): 137 to 297 s each on 16 vCPUs (AMD EPYC, Intel Xeon).", "r²SCAN optical spectrum in VASP, 4 runs (98 to 102 atoms): 418 to 819 s each on 16 vCPUs (AMD EPYC, Intel Xeon).", "r²SCAN+rVV10 elastic constants in VASP, with no result, 3 runs: 858 to 1,093 s each on 16 vCPUs (AMD EPYC, Intel Xeon)."]}